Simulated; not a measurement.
{"formula": "GaRhF6", "space_group": "R-3", "property": "relaxed structure and formation energy", "method": {"name": "r²SCAN", "program": "dft", "known_error": "On oxides and halides in our tests, it missed measured formation enthalpies by 0.07 eV per atom and volumes by 1% on average. Its competing phases and elements may have used any of our builds. Put on one zero, their energies agreed within 0.13 meV per atom in nine of ten, but about one magnetic run in fifty ended in another state."}, "notes": ["A learned potential took the relaxation's first steps, and DFT finished it. No distortion of lower symmetry was looked for, except any that an order of spins or orbitals brings, so the crystal may be unstable against one.", "The hull is built from a list of measured and predicted phases of these elements, in the same method. Most of those were relaxed by a learned potential and then loosely by DFT, which in a few left the potential's cell as it was.", "In our tests the cohesive energies of 22 transition metals missed by 0.4 eV per atom on average, and a compound carries its elements' errors in proportion.", "The formation energy is relative to α-Ga, fcc Rh and F₂ molecules.", "Our list of phases has no other structure of this formula, so none was compared.", "In our tests on compounds of Rh, Ir, Pd, Pt or Au with oxygen or a halogen, the gap in r²SCAN was typically 30 to 50% narrower than HSE06's, which may itself be too wide."], "structure": {"cell": {"a": 4.899, "c": 13.388}, "sites": [["Ga", "3a", 0, 0, 0], ["Rh", "3b", 0, 0, 0.5], ["F", "18f", 0.009, 0.3591, 0.7478]], "relaxed_in": "r²SCAN", "before_relaxation": {"source": "a calculated one, made by putting other elements into a structure from the Materials Project or the Crystallography Open Database and relaxing it with the learned potential PET-OMat", "space_group": "R-3", "cell": {"a": 5.003, "c": 13.655}, "sites": [["Ga", "3a", 0, 0, 0], ["Rh", "3b", 0, 0, 0.5], ["F", "18f", 0.0065, 0.364, 0.748]]}}, "values": {"formation_energy_eV_per_atom": -2.332, "energy_above_hull_meV_per_atom": 25, "cohesive_energy_eV_per_atom": 4.03, "band_gap_eV": 2.25, "gap_is_direct": true, "least_direct_gap_eV": 2.25, "density_g_per_cm3": 5.13, "volume_Å3_per_atom": 11.6, "magnetic_order": "none", "dimensions_of_bonding": 3, "is_polar": false, "nearest_neighbours_Å": {"Ga–F": 1.89, "Rh–F": 1.98}, "neighbours": {"Ga": "6 F at 1.89 Å [GaF₆ octahedron]", "Rh": "6 F at 1.98 Å [RhF₆ octahedron]", "F": "1 Ga at 1.89 Å and 1 Rh at 1.98 Å (Ga–F–Rh 137°)"}, "shortest_distances_of_other_pairs_Å": {"Ga–Rh": 3.6}, "lowest_mixture_of_other_formulas": [{"formula": "GaF3", "space_group": "R-3c", "share_of_atoms": 0.5, "formation_energy_eV_per_atom": -2.903, "structure_is_from": "the Materials Project"}, {"formula": "RhF3", "space_group": "R-3c", "share_of_atoms": 0.5, "formation_energy_eV_per_atom": -1.811, "structure_is_from": "the Materials Project"}], "energy_above_that_mixture_meV_per_atom": 25}, "notes_on_the_results": {"notes": ["Through its 6 F, Ga shares corners with 6 Rh. Through its 6 F, Rh shares corners with 6 Ga.", "No moments survive from a start with parallel spins.", "The band gap is direct, at the zone-boundary point k = (0, 0.5, 1). Here k is in the reciprocal axes of the conventional cell."]}, "run_times": {"relaxation_and_ground_state": ["The learned potential PET-MAD, first guess at the structure, which DFT may not use (8 atoms): 10 s on 4 vCPUs (Intel Xeon).", "r²SCAN single point, 2 runs (8 atoms): 4 s (100 k-points, spin-polarised) and 13 s (432 k-points) on 4 vCPUs.", "r²SCAN relaxation (8 atoms, 100 k-points, 6 steps): 5 s on 4 vCPUs (Intel Xeon 6975P-C).", "r²SCAN single point with band energies, 3 runs (8 atoms, 100 k-points): from 3 s (bands at 57 k-points) to 11 s (bands at 138 k-points) on 4 vCPUs, summing to 19 s.", "Together these used 3.4 vCPU-minutes."]}}